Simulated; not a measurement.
{"formula": "ZnS", "space_group": "F-43m", "property": "a dopant's or impurity's charge states, levels and formation energy", "of": {"defect": "Cd on Zn's site"}, "series": ["Guests on Zn's site in ZnS (F-43m)", "Cd on Zn's site in different crystals"], "results": {"r²SCAN": {"method": {"name": "r²SCAN supercell at one k-point, searched from several starting structures in PBEsol, corrected for its size, and set against HSE06's band edges, with the energies of the states that are stable or nearly so from a larger supercell of 128 atoms", "program": "VASP 6.6.1 for the supercells and the alignment of the band edges, and our DFT code for the host's permittivities, gap in HSE06 and competing phases, with our own scripts for the search, the relaxations and the size correction", "known_error": "As it's run here, against 16 measured levels of s and p elements on a site (12 in Si or Ge), this method was 0.09 eV off on average, or 7% of the gap (34% at worst), where guessing mid-gap is 31% off. That passed our mark. It gave no value for 2 more. The tests of the method as it's run here weren't blind: the calculation, and our rules for which values count, were refined after results on those cases had been seen, though nothing was fitted to them. Formation energies were checked only for 8 interstitial 3d metals in Si, and were 0.43 eV (16%) from measured ones on average, and mostly too low.", "formation_energies": "They are VASP's, all lowered by 0.03 eV, which is our DFT code's difference from it on single points at a charge of 0, each with its own elements. That is because VASP's PAW files here are lighter."}, "values": {"host_band_gap_in_HSE06_eV": 3.38, "stable_charges": [0], "transition_levels": [], "formation_energy_with_fermi_level_at_valence_band_top_eV": {"0": 0.17}, "formation_energy_with_fermi_level_in_mid_gap_eV": 0.17, "growth_for_these_energies": {"favours_the_defect": "most", "chemical_potentials_from_elements_at_0_K_eV": {"Cd": -1.62, "Zn": -1.97}, "in_equilibrium_with": ["solid CdS from the Materials Project"]}}, "bader_charges": {"method": "Bader's partition of r²SCAN's density in our DFT code, on VASP's structures and spins, in units of e. They are usually much smaller than formal charges.", "by_the_cell's_charge": {"0": {"guest": 0.92, "atom_that_it_replaces": 0.97, "nearest_neighbours": [{"element": "S", "count": 4, "mean_charge": -0.96, "in_the_perfect_crystal": -0.97}]}}}, "second_code": {"method": "Our DFT code repeated the stable states in r²SCAN as single points on VASP's structures and spins, with its own PAW files and its own energies of the elements. It then searched each for a lower electronic state, with the spin free and the atoms held. The structures, the band edges, any change in a larger supercell and any hydrogen-like estimate are taken from the first calculation, so those aren't checked.", "formation_energy_from_the_elements_in_mid_gap": {"VASP_eV": 0.55, "dft_eV": 0.52, "difference_as_percent": -4.8}, "search_by_charge": {"0": "It found no state more than 0.05 eV lower."}}}, "HSE06": {"method": {"name": "HSE06 supercell at one k-point, with the atoms relaxed from where r²SCAN left them after a search in PBEsol, and corrected for its size, with r²SCAN's changes of energy in a larger supercell of 128 atoms", "program": "Our DFT code, after the semilocal runs in VASP 6.6.1, with our own scripts for the search, the relaxations and the size correction", "known_error": "As it's run here, against 18 measured levels of s and p elements on a site (13 in Si or Ge), this method was 0.08 eV off on average, or 9% of the gap (36% at worst), and mostly too high, where guessing mid-gap is 32% off. That passed our mark. The tests of the method as it's run here weren't blind: the calculation, and our rules for which values count, were refined after results on those cases had been seen, though nothing was fitted to them."}, "values": {"host_band_gap_eV": 3.38, "stable_charges": [0], "transition_levels": []}}, "DD-RSH-CAM": {"method": {"name": "DD-RSH-CAM supercell at one k-point, with the atoms relaxed from where r²SCAN left them after a search in PBEsol, and corrected for its size, with r²SCAN's changes of energy in a larger supercell of 128 atoms", "program": "Our DFT code, after the semilocal runs in VASP 6.6.1, with our own scripts for the search, the relaxations and the size correction", "known_error": "As it's run here, against 16 measured levels of s and p elements on a site (13 in Si or Ge), this method was 0.10 eV off on average, or 10% of the gap (42% at worst), and mostly too high, where guessing mid-gap is 31% off. That passed our mark. It gave no value for 2 more. The tests of the method as it's run here weren't blind: the calculation, and our rules for which values count, were refined after results on those cases had been seen, though nothing was fitted to them."}, "values": {"host_band_gap_eV": 4.09, "stable_charges": [0], "transition_levels": []}}}, "agreement": "The functionals r²SCAN, HSE06 and DD-RSH-CAM agree that this defect stays neutral, with no donor or acceptor level. These results aren't independent: the hybrids start from r²SCAN's structures and spins, or from each other's, and try no other charge, and r²SCAN takes HSE06's band edges.", "formation_energy_from_the_elements_in_mid_gap": {"about": "The guest comes from its element at 0 K, and any atom that it replaces returns to its own, so no compound limits their chemical potentials. The Fermi level is in the middle of HSE06's gap, and each method has its own lowest charge there. The elements have r²SCAN's structures and magnetic orders in each method, but for weak moments and moves worth under 0.05 eV, and any change that r²SCAN found in a larger supercell is added in each. Unless it's noted otherwise, the r²SCAN and rev-vdW-DF2 values are VASP's, shifted by our DFT code's difference from it on single points in r²SCAN. The HSE06 value comes from the same code and supercells as its levels, with no dispersion forces. The rev-vdW-DF2 value comes from single points in VASP on r²SCAN's structures and spins, at each charge within 0.5 eV of the lowest in r²SCAN. HSE06's and rev-vdW-DF2's formation energies haven't been checked against measurements.", "r²SCAN": {"program": "VASP, shifted towards our DFT code", "charge": 0, "energy_eV": 0.52}, "HSE06": {"program": "our DFT code", "charge": 0, "energy_eV": 0.65, "by_charge_with_fermi_level_at_valence_band_top_eV": {"0": 0.65}}, "rev-vdW-DF2": {"program": "VASP, shifted towards our DFT code", "charge": 0, "energy_eV": 0.59}, "agreement": {"on_the_sign": "they agree", "spread_eV": 0.13, "spread_as_percent_of_the_mean_size": 22}}, "explaining_quantities": {"about": "These are for the first supercell, and the charges that came out stable, except those whose energy is only an estimate. Each functional relaxes from the last one's structure, and stops once it's predicted to gain under 8 meV more (16 in r²SCAN, after its first step), so distances may be a few hundredths of an Å off its own minimum, or still the last one's. One k-point can split bonds that should be equal, by as much as 6% for a soft centre in a narrow gap, and so a splitting of that size doesn't show a real distortion. A guest's move off its site may be false too. Orbitals are Kohn–Sham ones at the supercell's one k-point, which misses the band edges, and count from that functional's own valence-band top with no correction for the cell's charge, so they aren't transition levels. The nearest atoms needn't all be bonded.", "host_band_edges_on_r²SCAN's_structure_with_the_mean_potentials_aligned": {"r²SCAN": {"valence_band_top_eV": 0.0, "conduction_band_bottom_eV": 2.7}, "HSE06": {"valence_band_top_eV": -0.45, "conduction_band_bottom_eV": 2.92}}, "host_static_permittivity_in_r²SCAN_principal_values": [8.5, 8.5, 8.5], "r²SCAN": {"moments_and_shares": "within VASP's atomic spheres", "nearest_atoms_of_the_replaced_atom_Å": {"S": [2.33, 2.33, 2.34, 2.34]}, "by_charge": {"0": {"no_atom_moved_in_this_functional": true, "nearest_atoms_Å": {"S": [2.48, 2.48, 2.49, 2.49]}, "guest_off_its_site_Å": 0.03, "largest_move_of_a_host_atom_Å": 0.17, "the_cell's_moment_μB": 0, "highest_filled_orbital": {"eV": -0.05, "percent_on_the_guest": 1}, "lowest_empty_orbital": {"eV": 3.6, "percent_on_the_guest": 2}}}}, "HSE06": {"moments_and_shares": "Hirshfeld's and Voronoi's, in our DFT code", "nearest_atoms_of_the_replaced_atom_Å": {"S": [2.33, 2.33, 2.34, 2.34]}, "by_charge": {"0": {"no_atom_moved_in_this_functional": true, "nearest_atoms_Å": {"S": [2.48, 2.48, 2.49, 2.49]}, "guest_off_its_site_Å": 0.03, "largest_move_of_a_host_atom_Å": 0.17, "the_cell's_moment_μB": 0, "highest_filled_orbital": {"eV": -0.09, "percent_on_the_guest": 1}, "lowest_empty_orbital": {"eV": 4.32, "percent_on_the_guest": 3}}}}, "DD-RSH-CAM": {"moments_and_shares": "Hirshfeld's and Voronoi's, in our DFT code", "nearest_atoms_of_the_replaced_atom_Å": {"S": [2.33, 2.33, 2.34, 2.34]}, "by_charge": {"0": {"nearest_atoms_Å": {"S": [2.45, 2.45, 2.46, 2.46]}, "guest_off_its_site_Å": 0.03, "largest_move_of_a_host_atom_Å": 0.14, "the_cell's_moment_μB": 0, "highest_filled_orbital": {"eV": -0.09, "percent_on_the_guest": 1}, "lowest_empty_orbital": {"eV": 5.07, "percent_on_the_guest": 3}}}}}, "structure": {"host": {"relaxed_in": "r²SCAN", "relaxed_by": "our DFT code", "cell": {"a": 5.39}, "sites": [["Zn", "4a", 0, 0, 0], ["S", "4c", 0.25, 0.25, 0.25]], "starting_structure": "a measured one from the Crystallography Open Database"}, "defect_in_r²SCAN": {"supercell_vectors_Å": [[-8.085, 0.0, 8.085], [0.0, 8.085, 8.085], [-8.085, 8.085, 0.0]], "the_16_nearest_atoms_from_the_guest_by_charge_Å": {"0": [["S", -1.44, 1.41, -1.44], ["S", 1.45, 1.4, 1.45], ["S", 1.43, -1.46, -1.42], ["S", -1.42, -1.47, 1.43], ["Zn", -2.71, 2.69, 0.01], ["Zn", 0.01, 2.69, -2.72], ["Zn", 0.0, 2.69, 2.72], ["Zn", 2.72, 2.69, 0.0], ["Zn", -2.7, -0.03, 2.71], ["Zn", 2.72, -0.03, -2.71], ["Zn", -2.71, -0.04, -2.72], ["Zn", 2.72, -0.04, 2.72], ["Zn", -2.7, -2.74, 0.0], ["Zn", 0.0, -2.74, -2.71], ["Zn", 2.72, -2.74, 0.01], ["Zn", 0.01, -2.75, 2.71]]}}}, "notes": {"on all the methods": ["Charges from +2 to −2 were calculated, in a supercell of 54 atoms whose images lie 11.4 Å apart. There, at one mean-value k-point, away from Γ, VASP relaxed 21 defect structures with PBEsol, and then, with r²SCAN, the best at each charge that the defect held. A relaxation stops, often at its first step in the second functional, once it is predicted to gain under 4 meV more in the first or 8 meV in the second (16 after its first step), and that gain is counted. One that runs out of steps may have up to 50 meV left. The size correction (after Kumagai and Oba) uses a static permittivity of 8.5. Of the structures in PBEsol, 4 began from random distortions, at a charge of 0. Where PBEsol left other forms near the best there, the lowest few were relaxed in r²SCAN too. That stage found no clearly lower state that is counted.", "An electron that might trap itself beside it wasn't sought.", "Only the nearest neighbours are listed, so longer bonds may be left out.", "Every value leaves out spin–orbit coupling, which in r²SCAN narrows the host's gap by 0.02 eV (1%).", "The host was relaxed with its symmetry kept. On a coarser k-mesh that both codes took, VASP's gap with the supercell's PAW files differs from our DFT code's in HSE06 by −0.023 eV (−0.7%), and in DD-RSH-CAM by −0.018 eV (−0.4%).", "DD-RSH-CAM's share of exact exchange comes from the electronic permittivity in r²SCAN, and wasn't made self-consistent. Fitted to the screening in the random-phase approximation on r²SCAN's bands, its inverse range is 1.30 Å⁻¹.", "The search can still miss a lower structure. In 91 settled defects of a random sample, twelve further random starting structures at each charge that they held lowered the least energy at some Fermi level by over 0.1 eV in 11, in r²SCAN's first supercell. The median of those falls was 0.4 eV (17% of the gap), and the largest 1.9 eV. Counting unstable charges too, 27 of 424 states fell by over 0.1 eV. This record's values include no such further random structures.", "To scale any error here, 0.1 eV is 3% of this crystal's gap in HSE06. The tests and other runs of ours that the methods' notes cite mostly used earlier builds of the programs."], "on r²SCAN": ["Aligned by the mean electrostatic potential, HSE06's valence-band top lies 0.45 eV below r²SCAN's, and its conduction-band bottom 0.22 eV above r²SCAN's, whose gap is 2.70 eV with the supercell's settings. Unless it is said below, a deep level stays put while those edges move, so its depth changes by that edge's shift.", "With r²SCAN, VASP also relaxed the states that are stable or nearly so in a larger supercell, of 128 atoms whose images lie 15.2 Å apart, and corrected them likewise. That changed their energies by −0.03 eV at 0. The results include those changes, while the structures are the first cell's. Any other charge takes the change of the nearest one that was repeated. Counting from the valence-band top, the first cell alone gave no level in the gap.", "The defect is neutral at every Fermi level, with no level in the gap.", "At a charge of 0, it has 4 S at 2.48 Å, where Zn had 4 S at 2.33 Å.", "With the Fermi level at the valence-band top, the formation energy is 1.44 eV at a charge of +2. By these runs that charge is never stable, and in a larger cell the defect may not keep it.", "HSE06 often makes so wide a gap too narrow, by a few tenths of an eV or, in the widest, by over 2 eV, so levels may lie further from one edge or both than is given, and one just inside the true gap may be missed. The edges' error also passes into the formation energies of charged states, and of those with a shallow or localised carrier.", "The chemical potentials rest on energies at 0 K in r²SCAN, by our DFT code, of the elements, the host and any competing phases, each relaxed within its symmetry and searched for lower magnetic states in small cells. Those phases were picked from lists of known and predicted crystals by earlier calculations and learned potentials' estimates, so one may have been missed. Unmeasured cells that seem to be only the host with a little of the guest weren't counted.", "The formation energy depends only on the difference between the two chemical potentials, and other pairs may give the same."], "on HSE06": ["Our DFT code then relaxed the perfect cell and two of the defect's structures in HSE06, on the same lattice. The perfect cell's atoms hardly moved. The valence-band top is the perfect cell's highest level, moved by HSE06's step from its k-point to the true top, and the gap of 3.4 eV is HSE06's by our DFT code.", "At each structure's end our DFT code searched for a lower electronic state, with the net spin free. The atoms were held in that search, so it can miss a state that is lower only once they have moved. For the states that count it found none more than 0.03 eV lower.", "With r²SCAN, VASP also relaxed the states that are stable or nearly so in a larger supercell, of 128 atoms whose images lie 15.2 Å apart, and corrected them likewise. That changed their energies by −0.03 eV at 0. HSE06 wasn't run in that cell, and its energies at those charges are given the same changes. Any other charge takes the change of the nearest one that was repeated.", "The defect is neutral at every Fermi level, with no level found in the gap. No positive state was found to be stable in the gap. No negative state was found to be stable in the gap.", "Counting from the valence-band top, the study from r²SCAN's energies, in the same gap, has no level in the gap.", "At a charge of 0, it has 4 S at 2.48 Å, where Zn had 4 S at 2.33 Å.", "The defect's own relaxation in HSE06 gained 0.01 eV at +2 and 0.00 eV at 0.", "HSE06 often makes so wide a gap too narrow, by a few tenths of an eV or, in the widest, by over 2 eV, so levels may lie further from one edge or both than is given, and one just inside the true gap may be missed."], "on DD-RSH-CAM": ["Our DFT code then relaxed the perfect cell and two of the defect's structures in DD-RSH-CAM, on the same lattice. The perfect cell's atoms hardly moved. The valence-band top is the perfect cell's highest level, moved by DD-RSH-CAM's step from its k-point to the true top, and the gap of 4.1 eV is DD-RSH-CAM's by our DFT code. DD-RSH-CAM's share of exact exchange falls from 100% at short range to 18% at long range, which is the inverse of the crystal's electronic permittivity, and is half way between at 0.4 Å.", "At each structure's end our DFT code searched for a lower electronic state, with the net spin free. The atoms were held in that search, so it can miss a state that is lower only once they have moved. For the states that count it found none more than 0.03 eV lower.", "With r²SCAN, VASP also relaxed the states that are stable or nearly so in a larger supercell, of 128 atoms whose images lie 15.2 Å apart, and corrected them likewise. That changed their energies by −0.03 eV at 0. DD-RSH-CAM wasn't run in that cell, and its energies at those charges are given the same changes. Any other charge takes the change of the nearest one that was repeated.", "The defect is neutral at every Fermi level, with no level found in the gap. No positive state was found to be stable in the gap (though the crossing (+2/0) lies only 0.21 eV inside the valence band). No negative state was found to be stable in the gap.", "Counting from the valence-band top, the study from r²SCAN's energies, in HSE06's gap of 3.4 eV, has no level in the gap.", "At a charge of 0, it has 4 S at 2.46 Å, where Zn had 4 S at 2.33 Å.", "At a charge of +2 it can rearrange, but the best such structure that was found misses being stable by 0.42 eV where it comes nearest: it has 4 S at 2.37 to 2.62 Å, where Zn had 4 S at 2.33 Å, and lies 0.8 Å off the site, and 2 S atoms have moved 0.9 Å off their sites, and two S have formed a bond of 2.10 Å.", "The defect's own relaxation in DD-RSH-CAM gained 0.04 eV at +2 and 0.00 eV at 0."]}, "run_times": ["HSE06 single point, with a search for lower states, in our DFT code (54 atoms): 116 s on 8 vCPUs (AMD EPYC).", "HSE06 relaxation, with a search for lower states, in our DFT code, 3 runs (54 atoms): 53 to 124 s each on 8 vCPUs (AMD EPYC).", "HSE06 band edges of the host in our DFT code (2 atoms): 4 s on 16 vCPUs (AMD EPYC).", "DD-RSH-CAM single point, with a search for lower states, in our DFT code (54 atoms): 165 s on 8 vCPUs (AMD EPYC).", "DD-RSH-CAM relaxation, with a search for lower states, in our DFT code, 3 runs (54 atoms): 70 to 352 s each on 8 vCPUs (AMD EPYC, Intel Xeon).", "DD-RSH-CAM band edges of the host in our DFT code (2 atoms): 7 s on 16 vCPUs (AMD EPYC).", "HSE06 single point of a reference in our DFT code, 2 runs (2 atoms): 15 to 17 s each on 8 vCPUs (AMD EPYC).", "r²SCAN single point, with a search for lower states, in our DFT code, 2 runs (54 atoms): 27 to 91 s each on 8 vCPUs (AMD EPYC, Intel Xeon).", "r²SCAN single point of a reference in our DFT code, 2 runs (2 atoms): 4 to 5 s each on 8 vCPUs (AMD EPYC)."]}